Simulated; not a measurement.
{"formula": "Sr2AuGe", "space_group": "P2_1/m", "property": "plasma frequency and Fermi velocity", "method": {"name": "r²SCAN", "program": "The DFT code and BoltzTraP2 26.3.1", "known_error": "In our tests on 28 metals, its plasma frequencies missed the measured ones by 13% in the median and were mostly too high, most of all in the magnets Fe and FeSn, at 1.7 and 2.6 times the measured."}, "notes": ["BoltzTraP2 interpolated the bands from 649 irreducible k-points. The sums over the Fermi surface are at 300 K, without spin–orbit coupling. The plasma frequency is Drude's, unscreened. All electrons are taken to have one mean free path λ, which isn't calculated. Correlations that make electrons heavier are left out."], "values": {"plasma_frequency_eV": 2.46, "rms_fermi_velocity_1e5_m_per_s": 3.49, "resistivity_times_mean_free_path_1e-16_ohm_m2": 30.2, "lowest_plasma_frequency_eV": 1.44, "highest_plasma_frequency_eV": 3.42, "resistivity_times_mean_free_path_along_best_axis_1e-16_ohm_m2": 16.4, "resistivity_times_mean_free_path_along_worst_axis_1e-16_ohm_m2": 79.5}, "structure": {"cell": {"a": 6.11, "b": 4.643, "c": 8.789, "beta": 108.77}, "sites": [["Sr", "2e", 0.2064, 0.25, 0.4237], ["Sr", "2e", 0.7142, 0.25, 0.9342], ["Au", "2e", 0.1644, 0.25, 0.7799], ["Ge", "2e", 0.6471, 0.25, 0.2859]], "relaxed_in": "r²SCAN", "starting_structure": "a calculated one from the Alexandria database"}, "ground_state": {"method": "r²SCAN", "program": "dft", "energy_above_hull_meV_per_atom": 58, "magnetic_order": "none"}, "notes_on_the_results": {"notes": ["The plasma frequency is 3.42 eV along b, 2.09 along a and 1.44 normal to the ab plane, with a root mean square of 2.46. On their own k-mesh, these sums have 0.56 states per eV and atom at the Fermi level.", "The resistivity times λ is 16.4 × 10⁻¹⁶ Ω m² along b, 38.7 at 5° from a and 79.5 at 5° from the normal to the ab plane, with a harmonic mean of 30.2."]}, "run_times": {"this_property": ["r²SCAN single point with band energies, 5 runs (8 atoms, 200 k-points): from 12 s (bands at 98 k-points) to 19 s (bands at 649 k-points) on 16 vCPUs (AMD EPYC), summing to 78 s.", "BoltzTraP2, band interpolation and Boltzmann transport, 3 runs (8 atoms, 5 bands): from 2 s (98 irreducible k-points) to 5 s (649 irreducible k-points) on 4 vCPUs (AMD EPYC), summing to 10 s.", "Together these used 21 vCPU-minutes."]}}